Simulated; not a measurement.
{"series": "AlN with n In on cation sites, in a cell of 48 formula units, with the dopants in quasi-random arrangement 4, stress-free", "what_changes": "the number n", "about": "These values are gathered from the members' own records, and the series may have further members that aren't given here. A pair of members is compared in the methods that have both. The methods disagree on it if two put it in opposite orders, each by more than any stated margin, and it's otherwise too close to tell if one is within that margin. Signs are counted likewise. A percentage is null where the mean size is within the margin. Agreement between methods doesn't show that they're right.", "quantities": [{"quantity": "the rock salt phase's energy over the wurtzite phase's, in meV per formula unit", "methods_and_checks": ["DFT, from structures that the learned potential PET-MAD proposed. Each semilocal functional has its own relaxations, and any other method is a single point on those of r²SCAN+rVV10. Rock salt's cations are always quasi-random. The nearest checks against measurements follow, for r²SCAN+rVV10. The dopant's share past which rock salt is lower than wurtzite, against where it first appears in films: 33% off on 4 values (mark 25%). This missed our marks. It's 49% against 35 to 40% in AlScN, 37% against 58% in ZnMgO, and 19% against 30% in AlCrN."], "members": [{"member": "n = 0 (Al48N48)", "r²SCAN+rVV10": 300.9, "r²SCAN": 342.2, "PBEsol": 208.7, "LDA": 194.0, "HSE06": 290.4, "RPA@r²SCAN": 313.4}, {"member": "n = 4 (Al44In4N48)", "r²SCAN+rVV10": 394.9, "r²SCAN": 437.7, "PBEsol": 308.1, "LDA": 299.6, "HSE06": 393.8}, {"member": "n = 8 (Al40In8N48)", "r²SCAN+rVV10": 463.2, "r²SCAN": 507.4, "PBEsol": 383.4, "LDA": 379.5, "HSE06": 472.0}, {"member": "n = 12 (Al36In12N48)", "r²SCAN+rVV10": 512.1, "r²SCAN": 557.7, "PBEsol": 440.5, "LDA": 440.1, "HSE06": 531.3}], "agreement": {"margin": 2.0, "all methods": {"on_each_member's_sign": {"agree": 4, "disagree": 0}, "on_each_pair's_order": {"agree": 6, "disagree": 0}}, "r²SCAN against r²SCAN+rVV10": {"on_each_member's_sign": {"agree": 4, "disagree": 0}, "on_each_pair's_order": {"agree": 6, "disagree": 0}, "mean_difference": 43.5, "mean_absolute_difference_as_percent_of_the_mean_size": 10.4, "mean_absolute_difference_in_changes_between_members_as_percent_of_their_mean_size": 2.0}, "PBEsol against r²SCAN+rVV10": {"on_each_member's_sign": {"agree": 4, "disagree": 0}, "on_each_pair's_order": {"agree": 6, "disagree": 0}, "mean_difference": -82.6, "mean_absolute_difference_as_percent_of_the_mean_size": 19.8, "mean_absolute_difference_in_changes_between_members_as_percent_of_their_mean_size": 9.8}, "LDA against r²SCAN+rVV10": {"on_each_member's_sign": {"agree": 4, "disagree": 0}, "on_each_pair's_order": {"agree": 6, "disagree": 0}, "mean_difference": -89.5, "mean_absolute_difference_as_percent_of_the_mean_size": 21.4, "mean_absolute_difference_in_changes_between_members_as_percent_of_their_mean_size": 16.6}, "HSE06 against r²SCAN+rVV10": {"on_each_member's_sign": {"agree": 4, "disagree": 0}, "on_each_pair's_order": {"agree": 6, "disagree": 0}, "mean_difference": 4.1, "mean_absolute_difference_as_percent_of_the_mean_size": 2.4, "mean_absolute_difference_in_changes_between_members_as_percent_of_their_mean_size": 14.1}}}, {"quantity": "the wurtzite phase's gap, in eV", "methods_and_checks": ["DFT, from structures that the learned potential PET-MAD proposed. Each semilocal functional has its own relaxations, and any other method is a single point on those of r²SCAN+rVV10. The gap counts a defect's level. The nearest checks against measurements follow. The HSE06 gap, against AlScN, AlBN, AlYN and ZnMgO films: 12% off on 13 values (mark 10%); the changes are 39% off; 7 of 8 go the right way. This missed our marks."], "members": [{"member": "n = 0 (Al48N48)", "r²SCAN+rVV10": 4.89, "r²SCAN": 4.9, "PBEsol": 4.11, "LDA": 4.42, "HSE06": 5.63, "G₀W₀@r²SCAN": 6.42}, {"member": "n = 4 (Al44In4N48)", "r²SCAN+rVV10": 4.02, "r²SCAN": 4.03, "PBEsol": 3.37, "LDA": 3.61, "HSE06": 4.8}, {"member": "n = 8 (Al40In8N48)", "r²SCAN+rVV10": 3.36, "r²SCAN": 3.36, "PBEsol": 2.79, "LDA": 2.99, "HSE06": 4.14}, {"member": "n = 12 (Al36In12N48)", "r²SCAN+rVV10": 2.88, "r²SCAN": 2.89, "PBEsol": 2.37, "LDA": 2.56, "HSE06": 3.66}], "agreement": {"margin": 0.03, "all methods": {"on_each_member's_sign": {"agree": 4, "disagree": 0}, "on_each_pair's_order": {"agree": 6, "disagree": 0}}, "r²SCAN against r²SCAN+rVV10": {"on_each_member's_sign": {"agree": 4, "disagree": 0}, "on_each_pair's_order": {"agree": 6, "disagree": 0}, "mean_difference": 0.0075, "mean_absolute_difference_as_percent_of_the_mean_size": 0.2, "mean_absolute_difference_in_changes_between_members_as_percent_of_their_mean_size": 0.4}, "PBEsol against r²SCAN+rVV10": {"on_each_member's_sign": {"agree": 4, "disagree": 0}, "on_each_pair's_order": {"agree": 6, "disagree": 0}, "mean_difference": -0.627, "mean_absolute_difference_as_percent_of_the_mean_size": 16.6, "mean_absolute_difference_in_changes_between_members_as_percent_of_their_mean_size": 13.3}, "LDA against r²SCAN+rVV10": {"on_each_member's_sign": {"agree": 4, "disagree": 0}, "on_each_pair's_order": {"agree": 6, "disagree": 0}, "mean_difference": -0.392, "mean_absolute_difference_as_percent_of_the_mean_size": 10.4, "mean_absolute_difference_in_changes_between_members_as_percent_of_their_mean_size": 7.3}, "HSE06 against r²SCAN+rVV10": {"on_each_member's_sign": {"agree": 4, "disagree": 0}, "on_each_pair's_order": {"agree": 6, "disagree": 0}, "mean_difference": 0.77, "mean_absolute_difference_as_percent_of_the_mean_size": 20.3, "mean_absolute_difference_in_changes_between_members_as_percent_of_their_mean_size": 1.8}}}, {"quantity": "the barrier to uniform reversal by the layered hexagonal structure, in meV per formula unit", "methods_and_checks": ["DFT, from structures that the learned potential PET-MAD proposed. Each semilocal functional has its own relaxations, and any other method is a single point on those of r²SCAN+rVV10. A barrier is its top over the starting state, so it leaves out the larger climb from any lower structure on the way. Barriers have no measured values. The nearest checks against measurements follow, for r²SCAN+rVV10. The steepest slope of a uniform reversal's energy against its polarisation, in stress-free cells, against alloy films' coercive fields: 4.0 times as large on 9 values (mark 50%). This missed our marks. In clamped AlScN it's 6 times. Films switch by nuclei and moving walls. That slope's relative changes, against those of coercive fields: the changes are 39% off; 12 of 14 go the right way. This met our marks."], "members": [{"member": "n = 0 (Al48N48)", "r²SCAN+rVV10": 226.2, "r²SCAN": 234.8, "PBEsol": 194.5, "LDA": 194.1, "HSE06": 223.6, "RPA@r²SCAN": 243.0}, {"member": "n = 4 (Al44In4N48)", "r²SCAN+rVV10": 267.8, "r²SCAN": 277.6, "PBEsol": 234.9, "LDA": 237.0, "HSE06": 267.1}, {"member": "n = 8 (Al40In8N48)", "r²SCAN+rVV10": 296.7, "r²SCAN": 306.3, "PBEsol": 265.2, "LDA": 268.5, "HSE06": 297.5}, {"member": "n = 12 (Al36In12N48)", "r²SCAN+rVV10": 326.8, "r²SCAN": 336.0, "PBEsol": 296.3, "LDA": 302.1, "HSE06": 329.1}], "agreement": {"margin": 2.0, "all methods": {"on_each_member's_sign": {"agree": 4, "disagree": 0}, "on_each_pair's_order": {"agree": 6, "disagree": 0}}, "r²SCAN against r²SCAN+rVV10": {"on_each_member's_sign": {"agree": 4, "disagree": 0}, "on_each_pair's_order": {"agree": 6, "disagree": 0}, "mean_difference": 9.3, "mean_absolute_difference_as_percent_of_the_mean_size": 3.3, "mean_absolute_difference_in_changes_between_members_as_percent_of_their_mean_size": 1.2}, "PBEsol against r²SCAN+rVV10": {"on_each_member's_sign": {"agree": 4, "disagree": 0}, "on_each_pair's_order": {"agree": 6, "disagree": 0}, "mean_difference": -31.6, "mean_absolute_difference_as_percent_of_the_mean_size": 11.3, "mean_absolute_difference_in_changes_between_members_as_percent_of_their_mean_size": 2.2}, "LDA against r²SCAN+rVV10": {"on_each_member's_sign": {"agree": 4, "disagree": 0}, "on_each_pair's_order": {"agree": 6, "disagree": 0}, "mean_difference": -28.9, "mean_absolute_difference_as_percent_of_the_mean_size": 10.4, "mean_absolute_difference_in_changes_between_members_as_percent_of_their_mean_size": 7.5}, "HSE06 against r²SCAN+rVV10": {"on_each_member's_sign": {"agree": 4, "disagree": 0}, "on_each_pair's_order": {"agree": 6, "disagree": 0}, "mean_difference": -0.05, "mean_absolute_difference_as_percent_of_the_mean_size": 0.6, "mean_absolute_difference_in_changes_between_members_as_percent_of_their_mean_size": 4.9}}}, {"quantity": "the barrier on the lowest free path found, in meV per formula unit", "methods_and_checks": ["DFT, from structures that the learned potential PET-MAD proposed. Each semilocal functional has its own relaxations, and any other method is a single point on those of r²SCAN+rVV10. A barrier is its top over the starting state, so it leaves out the larger climb from any lower structure on the way. On a free path the rows of atoms needn't reverse in step, so its barrier depends on the cell's size. The main method is r²SCAN+rVV10. The other methods have only the saddle that is highest in the main one. Barriers have no measured values. The nearest checks against measurements follow, for r²SCAN+rVV10. The steepest slope of a uniform reversal's energy against its polarisation, in stress-free cells, against alloy films' coercive fields: 4.0 times as large on 9 values (mark 50%). This missed our marks. In clamped AlScN it's 6 times. Films switch by nuclei and moving walls. That slope's relative changes, against those of coercive fields: the changes are 39% off; 12 of 14 go the right way. This met our marks."], "members": [{"member": "n = 0 (Al48N48)", "r²SCAN+rVV10": 95.0, "r²SCAN": 91.4, "PBEsol": 92.5, "LDA": 96.0, "HSE06": 92.0}, {"member": "n = 4 (Al44In4N48)", "r²SCAN+rVV10": 90.5, "r²SCAN": 86.8, "PBEsol": 88.4, "LDA": 92.2, "HSE06": 87.2}, {"member": "n = 8 (Al40In8N48)", "r²SCAN+rVV10": 90.5, "r²SCAN": 85.6, "PBEsol": 88.5, "LDA": 92.4, "HSE06": 84.9}, {"member": "n = 12 (Al36In12N48)", "r²SCAN+rVV10": 93.3, "r²SCAN": 88.5, "PBEsol": 90.2, "LDA": 94.6, "HSE06": 87.9}], "agreement": {"margin": 2.0, "all methods": {"on_each_member's_sign": {"agree": 4, "disagree": 0}, "on_each_pair's_order": {"agree": 2, "disagree": 0, "too_close_to_tell": 4}}, "r²SCAN against r²SCAN+rVV10": {"on_each_member's_sign": {"agree": 4, "disagree": 0}, "on_each_pair's_order": {"agree": 3, "disagree": 0, "too_close_to_tell": 3}, "mean_difference": -4.25, "mean_absolute_difference_as_percent_of_the_mean_size": 4.6, "mean_absolute_difference_in_changes_between_members_as_percent_of_their_mean_size": 30.7}, "PBEsol against r²SCAN+rVV10": {"on_each_member's_sign": {"agree": 4, "disagree": 0}, "on_each_pair's_order": {"agree": 2, "disagree": 0, "too_close_to_tell": 4}, "mean_difference": -2.42, "mean_absolute_difference_as_percent_of_the_mean_size": 2.6, "mean_absolute_difference_in_changes_between_members_as_percent_of_their_mean_size": 22.7}, "LDA against r²SCAN+rVV10": {"on_each_member's_sign": {"agree": 4, "disagree": 0}, "on_each_pair's_order": {"agree": 4, "disagree": 0, "too_close_to_tell": 2}, "mean_difference": 1.48, "mean_absolute_difference_as_percent_of_the_mean_size": 1.6, "mean_absolute_difference_in_changes_between_members_as_percent_of_their_mean_size": 19.0}, "HSE06 against r²SCAN+rVV10": {"on_each_member's_sign": {"agree": 4, "disagree": 0}, "on_each_pair's_order": {"agree": 3, "disagree": 0, "too_close_to_tell": 3}, "mean_difference": -4.32, "mean_absolute_difference_as_percent_of_the_mean_size": 4.7, "mean_absolute_difference_in_changes_between_members_as_percent_of_their_mean_size": 60.7}}}, {"quantity": "the polarisation that reverses by the layered hexagonal structure, in μC/cm²", "methods_and_checks": ["DFT, from structures that the learned potential PET-MAD proposed. Each semilocal functional has its own relaxations, and any other method is a single point on those of r²SCAN+rVV10. The nearest checks against measurements follow, for r²SCAN+rVV10. The polarisation, against the remanent one of AlScN, AlBN, AlYN, AlGdN, GaScN and ZnMgO films: 7% off on 15 values (mark 10%); the changes are 37% off; 6 of 6 go the right way. This met our marks."], "members": [{"member": "n = 0 (Al48N48)", "r²SCAN+rVV10": 135.0, "r²SCAN": 134.7, "PBEsol": 133.8, "LDA": 136.0}, {"member": "n = 4 (Al44In4N48)", "r²SCAN+rVV10": 132.7, "r²SCAN": 132.4, "PBEsol": 131.8, "LDA": 134.1}, {"member": "n = 8 (Al40In8N48)", "r²SCAN+rVV10": 130.3, "r²SCAN": 129.9, "PBEsol": 129.7, "LDA": 131.9}, {"member": "n = 12 (Al36In12N48)", "r²SCAN+rVV10": 127.6, "r²SCAN": 127.2, "PBEsol": 127.3, "LDA": 129.5}], "agreement": {"margin": 0.3, "all methods": {"on_each_member's_sign": {"agree": 4, "disagree": 0}, "on_each_pair's_order": {"agree": 6, "disagree": 0}}, "r²SCAN against r²SCAN+rVV10": {"on_each_member's_sign": {"agree": 4, "disagree": 0}, "on_each_pair's_order": {"agree": 6, "disagree": 0}, "mean_difference": -0.35, "mean_absolute_difference_as_percent_of_the_mean_size": 0.3, "mean_absolute_difference_in_changes_between_members_as_percent_of_their_mean_size": 1.6}, "PBEsol against r²SCAN+rVV10": {"on_each_member's_sign": {"agree": 4, "disagree": 0}, "on_each_pair's_order": {"agree": 6, "disagree": 0}, "mean_difference": -0.75, "mean_absolute_difference_as_percent_of_the_mean_size": 0.6, "mean_absolute_difference_in_changes_between_members_as_percent_of_their_mean_size": 12.2}, "LDA against r²SCAN+rVV10": {"on_each_member's_sign": {"agree": 4, "disagree": 0}, "on_each_pair's_order": {"agree": 6, "disagree": 0}, "mean_difference": 1.48, "mean_absolute_difference_as_percent_of_the_mean_size": 1.1, "mean_absolute_difference_in_changes_between_members_as_percent_of_their_mean_size": 11.8}}}]}